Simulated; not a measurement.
{"step": "CH3C(CH)O* + O* → CH3C(C)O* + OH*", "face": "Ni(111)", "about": "Part of a network of reactions for the thermal atomic layer deposition of Ni on itself. The slab was cut from the crystal at rev-vdW-DF2's lattice (a = 3.497 Å), and is 6.1 Å thick, with its lowest 50% of atoms held. It's a magnet in rev-vdW-DF2, with up to 0.7 μB on an atom, and the learned potentials that proposed its structures take no spin. In rev-vdW-DF2's tests of this slab with Cl, CO and an adatom, a finer k-mesh than the energies' moved an energy of adsorption by up to 0.01 eV (0.8%), a wider cell (where the site was the same) by 0.007 eV (0.4%), and more held layers by 0.01 eV (0.6%), where the percentages are of those energies' mean size. r²SCAN+rVV10 makes the clean slab a stronger magnet than rev-vdW-DF2 does (0.81 μB an atom against 0.65), and can stand apart on it: counted from CH₄ and H₂, it puts a C atom 0.48 eV higher, against at most 0.13 on the pure metals without spin.", "method": "Plane-wave PAW DFT in our DFT code. rev-vdW-DF2 made the structures and vibrations, from starts that learned potentials proposed, and r²SCAN+rVV10, optB88-vdW and RPBE are single points on those structures. optB88-vdW is close kin to rev-vdW-DF2, so their agreement shows little, and RPBE has no dispersion, so it binds large fragments too weakly. A star marks what is adsorbed. Each fragment is alone in its cell on a clean face, where a film that grows is crowded and rough. Energies are electronic, with no zero-point energy unless they say so. The slab is Ni64, with its lowest 32 atoms held, in a cell of 0.85 nm² by 22.5 Å, with a dipole correction. Its k-mesh is 2×2 shifted for structures and 3×3 shifted for energies, which are extrapolated from a Gaussian smearing of 0.2 eV. Each energy had a search for lower electronic states. rev-vdW-DF2's also tested for a magnet, and the other methods have spin only where it found one. Wavenumbers are with the slab held still, so by the reduced mass the stretch of a bond to one of its atoms is too low, by up to about half where that atom is much the lighter. Reactants and products are each at their lowest found, and apart, from runs that aren't among those timed here. Atoms count as bonded within 1.22 times the sum of their covalent radii plus 0.1 Å, and hollows of different stacking aren't told apart.", "search": "The learned potential PET-MAD began 18 scans and 40 guesses with the bonds half made, and refined the lowest, which it also tried at 24 other places. Another learned potential climbed from 32 copies of the lowest tops. DFT tried 4 of the lowest paths, and a lower one may exist. Moves between sites and conformers are taken to be faster than the step. One calculator jumped between all these structures, which is the likely cause of any warning on its trajectory's energy.", "known_errors": ["Against 15 barriers of small molecules on Ru, Rh, Ir and NiAl, derived from measurements (three are those of functionals that match molecular beams, one of them RPBE), the mean absolute error was 0.41 eV (46% of the mean size) in rev-vdW-DF2, 0.50 (55%) in r²SCAN+rVV10, 0.35 (39%) in optB88-vdW and 0.16 (18%) in RPBE. On average rev-vdW-DF2 put the 7 from the gas 0.56 eV (77%) too low, the 5 splittings on the surface 0.29 eV (31%) too low and the 3 recombinations 0.28 eV (22%) too high. In rev-vdW-DF2, 29 differences between them of over 0.2 eV (0.87 on average) were 58% off, and 86% had the right sign. So rev-vdW-DF2 missed our pass mark (0.2 eV and 25%, with differences under 50% off and 85% right in sign). RPBE met it. Trends between faces are barely tested. No measured case had a halogen, a precursor or a large ligand, or was on Mo or a silicide.", "A random 162 steps were searched again on PET-MAD alone, about three times as hard and from another seed. In rev-vdW-DF2 its top was over 0.1 eV lower (about 14% of a typical barrier) in 24, and that much higher in 11. Only 10 of the lower ones were converged saddles that lead to the products, and those were at most 0.5 eV lower.", "As a test of the program alone, VASP made r²SCAN+rVV10 single points on the same structures for 1099 steps of smaller fragments without spin. Its barriers differed from our DFT code's by a mean 0.004 eV (0.6% of their mean size), and by at most 0.03."], "outcome": "The top is a saddle that was converged on DFT's forces, with a negative curvature along its mode. DFT relaxations from its two sides gave the structures before and after it. Those could stop at 0.05 eV/Å, so either may be a shelf and no true minimum.", "top_above_the_reactants_eV": {"rev-vdW-DF2": 1.28, "r²SCAN+rVV10": 1.29, "optB88-vdW": 1.33, "RPBE": 1.38, "range": "0.10 eV, 8% of their mean size (0.05 eV without RPBE)"}, "reaction_energy_eV": {"rev-vdW-DF2": 0.21, "r²SCAN+rVV10": 0.18, "optB88-vdW": 0.21, "RPBE": 0.23, "range": "0.05 eV, 24% of their mean size (0.03 eV without RPBE)", "signs": "agree"}, "rates": {"about": "By transition-state theory, at kT/h over the highest in free energy of the top and the two sides, with no tunnelling, diffusion or count of equivalent paths. Where two fragments meet, a constant is per site, and is to be multiplied by both coverages. The adsorbate's atoms vibrate harmonically on a rigid slab, with imaginary modes and those under 50 cm⁻¹ raised to that, which understates the entropy of what is loosely bound.", "°C": [200, 300, 400], "forward": {"rev-vdW-DF2_zero_point_change_to_the_top_eV": -0.15, "rev-vdW-DF2_prefactor_over_the_top_at_300_°C_per_s": "4.1e+12", "log10_rate_constant_per_s": {"rev-vdW-DF2": [0.5, 2.7, 4.2], "r²SCAN+rVV10": [0.4, 2.6, 4.2], "optB88-vdW": [0.0, 2.2, 3.8], "RPBE": [-0.6, 1.8, 3.5], "range": [1.1, 0.9, 0.7], "range_without_RPBE": [0.5, 0.5, 0.4]}}, "backward": {"rev-vdW-DF2_zero_point_change_to_the_top_eV": -0.14, "rev-vdW-DF2_prefactor_over_the_top_at_300_°C_per_s": "1.9e+12", "log10_rate_constant_per_s": {"rev-vdW-DF2": [2.5, 4.2, 5.4], "r²SCAN+rVV10": [2.0, 3.8, 5.1], "optB88-vdW": [1.9, 3.7, 5.0], "RPBE": [1.5, 3.4, 4.8], "range": [1.0, 0.8, 0.6], "range_without_RPBE": [0.6, 0.5, 0.4]}}}, "in_rev-vdW-DF2": {"apart": {"CH3C(CH)O*": "C to 3 Ni; O to 1 Ni", "O*": "O to 3 Ni", "CH3C(C)O*": "C to 3 Ni; O to 1 Ni", "OH*": "O to 3 Ni"}, "along_the_path": {"before": {"eV_against_the_top_on_the_structures_mesh": -1.07, "parting_C1–H2_Å": 1.1, "forming_H2–O9_Å": 2.41, "bonded": "C to 2 Ni; O to 1 Ni; O to 3 Ni"}, "top": {"eV_against_the_top_on_the_structures_mesh": 0.0, "parting_C1–H2_Å": 1.44, "forming_H2–O9_Å": 1.27, "bonded": "C to 3 Ni; H to 1 Ni; C to 1 Ni; O to 1 Ni; O to 3 Ni"}, "after": {"eV_against_the_top_on_the_structures_mesh": -0.89, "parting_C1–H2_Å": 4.15, "forming_H2–O9_Å": 0.97, "bonded": "C to 3 Ni; O to 1 Ni; O to 3 Ni"}}, "at_the_top": {"bonds_to_the_slab_Å": {"C1–Ni(s)": [1.87, 1.95, 1.98], "H2–Ni(s)": [1.82], "C3–Ni(s)": [2.35], "O8–Ni(s)": [1.95], "O9–Ni(s)": [1.87, 1.91, 2.08]}, "own_bonds_Å": {"C1–C3": 1.44, "C3–C4": 1.5, "C4–H5": 1.1, "C4–H6": 1.1, "C4–H7": 1.1, "C3–O8": 1.3}, "bader_charge_e": -1.33, "bader_charges_e": {"C1": -0.57, "H2": 0.4, "C3": 0.71, "C4": 0.02, "H5": 0.04, "H6": 0.03, "H7": 0.04, "O8": -1.05, "O9": -0.95}, "work_function_eV": {"clean": 5.33, "with_it": 4.92}, "d_band_centre_of_the_bonded_atoms_when_clean_eV": -1.46, "moment_of_the_cell_μB": {"clean": 41.45, "with_it": 40.73}, "largest_move_of_a_slab_atom_Å": 0.19, "wavenumbers_cm-1": "1631i 73 121 129 166 229 277 306 351 405 456 518 539 609 888 892 978 986 1247 1295 1339 1353 1413 1424 2948 3009 3046", "structure_Å": "C1 0.00 0.00 1.28; H2 -0.73 1.18 1.66; C3 0.51 -0.98 2.20; C4 -0.25 -1.41 3.42; H5 -0.25 -2.51 3.48; H6 -1.28 -1.04 3.40; H7 0.27 -1.02 4.31; O8 1.72 -1.42 2.06; O9 -1.30 2.27 1.34; Ni(s) -0.20 -1.47 0.02; Ni(s) -1.45 0.62 0.09; Ni(s) 1.11 0.77 -0.02; Ni(s) 2.31 -1.41 0.19; Ni(s) -2.66 2.85 0.12; Ni(s) -0.13 2.94 0.05"}}, "run_times": ["a search for a fragment's poses with the learned potential PET-MAD (72 atoms): 614 s on 16 vCPUs (Intel Xeon).", "a search for a step's saddles with the learned potential PET-MAD (73 atoms): 1,134 s on 16 vCPUs (AMD EPYC).", "rev-vdW-DF2 search for a saddle and its ends in our DFT code, with the learned potential PET-MAD choosing the steps, 2 runs (73 atoms): 1,132 to 1,638 s each on 16 vCPUs (AMD EPYC, Intel Xeon).", "rev-vdW-DF2 relaxation of a slab in our DFT code (64 atoms): 78 s on 16 vCPUs (AMD EPYC).", "rev-vdW-DF2 single point on a slab in our DFT code, with a search for lower electronic states, 3 runs (64 to 73 atoms): 145 to 183 s each on 16 vCPUs (AMD EPYC, Intel Xeon).", "r²SCAN+rVV10 single point on a slab in our DFT code, with a search for lower electronic states, 2 runs (64 to 73 atoms): 424 to 550 s each on 16 vCPUs (AMD EPYC, Intel Xeon).", "optB88-vdW single point on a slab in our DFT code, with a search for lower electronic states, 2 runs (64 to 73 atoms): 158 to 503 s each on 16 vCPUs (AMD EPYC, Intel Xeon).", "RPBE single point on a slab in our DFT code, with a search for lower electronic states, 2 runs (64 to 73 atoms): 117 to 316 s each on 16 vCPUs (AMD EPYC, Intel Xeon).", "searches for saddles and their ends with a learned potential, and not DFT (73 atoms): 10 s on one shared H100.", "rev-vdW-DF2 force constants of an adsorbate by finite differences in our DFT code, 2 runs (73 atoms): 491 to 643 s each on 16 vCPUs (AMD EPYC)."]}